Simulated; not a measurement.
{"property": "adsorption energy", "adsorbate": "NH2", "adsorbate_name": "amino radical", "adsorbate_formula": "H2N", "surface": "a free monolayer of WS₂", "series": ["Adsorption of NHx on a free monolayer of WS₂, changing the number of H", "Adsorption of NH2 on layered materials, changing the material"], "definition": "The energy of the slab with one adsorbate, less those of the relaxed clean slab and the free adsorbate, so that a negative one means binding. It has no zero-point, thermal or spin–orbit term.", "method": "Plane-wave PAW DFT, with a dipole correction and Gaussian smearing of 0.01 eV, extrapolated to none. r²SCAN+rVV10 relaxed the slabs at a cutoff of 570 eV with a shifted 2×2 mesh. rev-vdW-DF2, RPBE-D3, HSE06-D3 and ωB97M-V are self-consistent single points on those structures, at 510 eV (570 for ωB97M-V). D3 is the dftd3 library's, with zero damping for RPBE and Becke–Johnson damping for HSE06. The free adsorbate is in a box, at Γ. The DFT code's cutoffs are the middle of a smooth edge, and its single points have its search for lower electronic states. Its runs with the adsorbate are spin-polarised, with the total moment held.", "slab": "The sheet has the bulk crystal's lattice, and one atom is held so that it can't drift. Its cell has 32 S and 16 W, and one adsorbate on one side, which is 0.72 per nm².", "search": "The learned potential PET-MAD with D3 proposed poses from 80 starts and 24 further moves. DFT took a few steps in 4 trials, and went on to relax 4. The search was for the whole molecule, and didn't look for its reactions, whose products may lie much lower. Starts were put in contact, so a barrier may lie between the gas and a structure here.", "known_errors": "Against 9 measured energies of hydrocarbons, N₂ and CO on graphite or graphene, r²SCAN+rVV10 passed our check. It missed them by 0.01 eV on average (3% of their mean), and changes between like cases by 0.02 eV (7%). The other methods' errors in the energies were 6% in rev-vdW-DF2 and 6% in RPBE-D3. None of those adsorbates was a radical or a reactive fragment, so this case counts as unchecked. In 76 adsorptions of molecules on silicon and, less often, its oxide and nitride, mostly weak ones, the mean differences from our values corrected to CCSD(T) were 8% (0.05 eV) for r²SCAN+rVV10, 10% for rev-vdW-DF2, 12% for ωB97M-V, 15% for RPBE-D3 and 17% for HSE06-D3. In 70 random cases, two searches that were at least as thorough as this one differed by over 0.05 eV in five (by up to 1.2 eV, or about 50%), and in a sixth only one of them found a minimum with the molecule whole. So a lower structure is missed in a few per cent or more. In 25 cases, 1.3 to 2 times the area moved the energy by 0.02 eV on average (1%), and 0.19 at most. In 27 cases on nine crystalline faces, a slab half as thick again moved it by 0.01 eV on average (1%) and 0.08 at most, but on rutile TiO₂(110) the thickness moved it by up to 0.3 eV (12%).", "adsorption_energy_eV": {"r²SCAN+rVV10": -0.18, "rev-vdW-DF2": -0.21, "RPBE-D3": -0.19, "HSE06-D3": -0.2, "ωB97M-V": -0.17}, "agreement": "The 5 functionals agree on the sign. They span 0.04 eV, or 22% of r²SCAN+rVV10's value.", "in_r²SCAN+rVV10": {"geometry": {"about": "A bond here is a distance within 0.4 Å of the sum of two covalent radii, or 0.3 Å with H.", "binding": "No atom of it is within bonding distance of the surface, and it has no ordinary hydrogen bond.", "pair_that_comes_nearest_to_a_bond_ang": {"adsorbate N to surface S": 2.9}, "height_of_its_lowest_N_over_the_outermost_S_ang": 2.61, "its_most_changed_bonds_free_and_adsorbed_ang": {"N–H": [[1.026, 1.027], [1.026, 1.027]]}, "largest_move_in_the_slab_but_for_H_ang": {"S": 0.01}, "shortest_distance_to_its_periodic_images_ang": 11.08}, "parts_of_the_energy_eV": {"straining_the_slab": 0.0, "straining_the_adsorbate": 0.0, "joining_the_two_in_those_shapes": -0.18}, "rVV10's_term_within_the_whole_eV": -0.09, "bader_charges_e": {"net_on_the_adsorbate's_atoms": -0.02}, "dipole_of_the_free_adsorbate_debye": 1.77, "shift_of_the_vacuum_level_on_adsorption_eV": -0.15, "moments_muB": {"free_adsorbate": 1.0, "clean_slab": 0.0, "slab_with_the_adsorbate": 1.0, "of_which_on_the_adsorbate_by_hirshfeld": 0.92}, "vibrations": {"about": "Harmonic and unscaled. The slab is fixed. Modes against the surface are rough, and those under 100 cm⁻¹ aren't listed.", "free_per_cm": [3455, 3361, 1531], "adsorbed_per_cm": [3447, 3350, 1522, 359, 289], "change_of_zero_point_energy_on_adsorption_eV": 0.05}, "structure": {"about": "In Å, from the slab's nearest atom, with z along the outward normal.", "cell_ang": [[12.682, 0.0, 0.0], [-6.341, 10.983, 0.0], [0.0, 0.0, 20.0]], "adsorbate": ["N 1.09 -0.61 2.61", "H 0.16 -0.95 2.89", "H 1.05 0.39 2.84"], "nearest_atoms_of_the_slab": ["S 0.00 0.00 0.00", "S 3.17 0.00 0.01", "S 1.59 -2.75 0.01", "S 1.59 2.74 0.01", "S -1.58 -2.75 0.01", "W 1.59 0.91 -1.56", "W 0.00 -1.83 -1.56", "S -3.17 0.00 0.00", "S -1.58 2.75 0.00", "W 3.17 -1.83 -1.55"]}}, "orbital_levels_from_the_vacuum_eV": {"about": "A thin slab's edges differ from a thick crystal's, and may be those of either face. An empty level within 1.2 eV of the vacuum is left out.", "r²SCAN+rVV10": {"clean_slab_over_the_whole_zone": {"highest_filled": -5.95, "lowest_empty": -3.98}, "free_adsorbate": {"highest_filled": -7.51, "lowest_empty": -3.56}, "clean_slab_on_the_mesh": {"highest_filled": -6.01, "lowest_empty": -3.9}, "with_the_adsorbate_on_the_mesh": {"highest_filled": -5.84, "lowest_empty": -3.84, "shares_of_those_on_the_adsorbate": [0.01, 0.59]}}, "HSE06": {"clean_slab_over_the_whole_zone": {"highest_filled": -6.12, "lowest_empty": -3.79}, "free_adsorbate": {"highest_filled": -8.4, "lowest_empty": -3.23}, "clean_slab_on_the_mesh": {"highest_filled": -6.19, "lowest_empty": -3.69}, "with_the_adsorbate_on_the_mesh": {"highest_filled": -6.03, "lowest_empty": -3.54, "shares_of_those_on_the_adsorbate": [0.0, 0.04]}}}, "runs_below": "They are those on the slab with its adsorbate, and any that ran out of memory. The references' had like inputs, and are left out with their warnings. The first steps were stopped after six on purpose, which the DFT code can call a failure.", "run_times": ["search for poses with the learned potential PET-MAD-S 1.6.0 and D3 (51 atoms): 150 s on 16 vCPUs (Intel Xeon).", "r²SCAN+rVV10 first steps from several poses in the DFT code (51 atoms): 404 s on 8 vCPUs (AMD EPYC).", "r²SCAN+rVV10 relaxation, 4 runs (51 atoms): 253 to 398 s each on 8 vCPUs (AMD EPYC, Intel Xeon).", "r²SCAN+rVV10 forces at displaced structures, for vibrations, in the DFT code (51 atoms): 835 s on 8 vCPUs (AMD EPYC).", "r²SCAN+rVV10 single point (51 atoms): 263 s on 8 vCPUs (AMD EPYC).", "rev-vdW-DF2 and RPBE single points (51 atoms): 221 s on 8 vCPUs (AMD EPYC).", "HSE06 single point (51 atoms): 22 s on one H200.", "ωB97M-V single point (51 atoms): 61 s on one H200."]}